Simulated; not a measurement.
{"title": "Ca dissolved in Ta₂N", "series": ["Ca in conducting nitrides, on a metal's site", "Guests in Ta₂N, on the Ta site"], "method": "Plane-wave PAW DFT in our DFT code, in a neutral periodic cell of the ideal crystal, of fixed size, at 0 K, with no zero-point energy or spin–orbit coupling. The learned potential PET-OMat-S 1.0 proposed starting structures, and gives none of the values. r²SCAN relaxed them with quicker settings: a 2×2×2 k-mesh, a smearing of 0.2 eV, coarser grids, larger cores for a host's late metals, and plane waves that fade out around 390 eV. r²SCAN's energies are single points at those structures, on a 6×6×6 mesh (interpolated from a coarser one) with that cutoff at 510 eV and a search for lower electronic and magnetic states, and are extrapolated from a smearing of 0.1 eV to none. PBEsol, RPBE and optB86b-vdW gave single points on the coarse mesh, with spin only where r²SCAN has moments and with those structures stretched to each one's own lattice, and take r²SCAN's correction for the mesh. Tantalum has 13 valence electrons.", "definitions": "A solution energy is that of putting one guest atom in the crystal, and is positive where that costs energy. The guest comes from face-centred cubic Ca. A removed host atom goes to a reservoir at either of two limits. Each is where the host meets that pure element (body-centred cubic Ta; N₂ gas) or, if that comes first, where the other element's vacancies cost nothing. Each method has its own limits, which are named as in r²SCAN. These are outer bounds, which ignore antisites, the host's other compounds and any that the guest would form. A relaxation volume is by how much the defect would swell the crystal at a fixed shape (which the bulk modulus also assumes), from the cell's pressure. The strain energy is roughly what that swelling would take off the solution energy, and hasn't been taken off. A route's highest saddle includes the making of any vacancy, and so is its activation energy in equilibrium, along its easiest direction. Routes and sites that aren't listed aren't compared, and may be lower.", "known_errors": "These solution energies haven't been checked against measurements. In compounds, activation energies were on average 51% off the measured ones, and 9 of 10 were too high. That misses our mark for the values. In tests, a final mesh 1.6 times as dense moved 9 solution energies by 0.03 eV on average (0.9% of their size, and 0.06 eV at most). Cells of twice the size moved 15 solution energies by 0.05 eV on average (1.4% of their size, and 0.19 eV at most). VASP in our DFT code's place moved 9 solution energies by 0.01 eV on average (0.3% of their size, and 0.03 eV at most).", "host": {"name": "Ta₂N", "structure": "ε-Fe₂N type, a hexagonal metal with half its octahedral holes filled", "space_group": "P-31m (162)", "r²SCAN lattice constants, Å": [5.29, 5.29, 4.931], "r²SCAN bulk modulus, GPa": 298, "supercell": "108 sites, at least 11.67 Å from their images", "formation energy, eV per atom": {"r²SCAN": -1.03, "PBEsol": -1.06, "RPBE": -0.78, "optB86b-vdW": -1.03}, "r²SCAN mean Bader charges, e": {"Ta": 0.93, "N": -1.86}, "r²SCAN chemical potentials, in eV from the pure elements'": {"Ta-rich": {"Ta": 0.0, "N": -3.09}, "N-rich": {"Ta": -1.54, "N": 0.0}}}, "sites": {"on the Ta site": {"solution energy, eV": {"against pure Ta": {"r²SCAN": 1.49, "PBEsol": 1.47, "RPBE": 1.55, "optB86b-vdW": 1.31}, "Ta-rich": {"r²SCAN": 1.49, "PBEsol": 1.47, "RPBE": 1.55, "optB86b-vdW": 1.31}, "N-rich": {"r²SCAN": -0.06, "PBEsol": -0.11, "RPBE": 0.38, "optB86b-vdW": -0.24}}, "agreement": "r²SCAN, PBEsol, RPBE and optB86b-vdW put its value against pure Ta from 1.31 to 1.55 eV, a spread of 16% of r²SCAN's value.", "in r²SCAN": {"guest's nearest atoms' distances, Å": {"N": [2.25, 2.27, 2.27]}, "guest's Bader charge, e": 1.18, "guest's Bader volume, Å³": 10.4, "guest's moment, μB": 0.0, "relaxation volume, Å³": 5.0, "those distances in the perfect crystal, Å": {"N": [2.14, 2.16, 2.16]}, "guest's distance from the site, Å": 0.01, "largest move of a host atom, Å": 0.11, "strain energy of the fixed cell, eV": 0.02, "atoms around the guest (x y z from it, Å)": "N 1.85 0.00 1.28; N -0.91 -1.61 -1.31; N -0.91 1.61 -1.31; Ta 0.90 1.52 2.43; Ta 0.90 -1.52 2.43; Ta -1.78 0.00 -2.47; Ta -2.65 -1.55 -0.01; Ta -2.65 1.55 -0.01; Ta -1.81 0.00 2.50; Ta 2.67 1.55 0.03; Ta 2.67 -1.55 0.03; Ta 0.00 -3.10 -0.06; Ta 0.00 3.10 -0.06; Ta 0.85 -1.57 -2.55; Ta 0.85 1.57 -2.55"}}}, "compared": {"Ta-rich": {"each route's highest saddle over the guest on its lowest site, eV": {"by Ta vacancies": {"r²SCAN": 6.21, "PBEsol": 6.44, "RPBE": 5.7, "optB86b-vdW": 6.22}}}, "N-rich": {"each route's highest saddle over the guest on its lowest site, eV": {"by Ta vacancies": {"r²SCAN": 4.67, "PBEsol": 4.86, "RPBE": 4.52, "optB86b-vdW": 4.68}}}}, "run_times": ["r²SCAN relaxation of the perfect supercell, in our DFT code (108 atoms): 62 s on 16 vCPUs (AMD EPYC).", "r²SCAN single points at the full cutoff, on the fine mesh with a search for lower electronic states, and on the coarse mesh, in our DFT code (108 atoms): 356 s on 32 vCPUs (AMD EPYC).", "single points in PBEsol, RPBE, optB86b-vdW, in our DFT code (108 atoms): 112 s on 8 vCPUs (AMD EPYC).", "relaxations of a reference crystal or molecule in each functional, in our DFT code, 8 runs (1 to 9 atoms): 5 to 60 s each on 8 vCPUs (AMD EPYC).", "a search for single sites' forms with the learned potential PET-OMat-S 1.0, which only proposes structures (108 atoms): 57 s on 4 vCPUs (AMD EPYC).", "r²SCAN relaxations of one site, in our DFT code (108 atoms): 114 s on 8 vCPUs (AMD EPYC 9755).", "r²SCAN single points at the full cutoff, on the fine mesh with a search for lower electronic states, and on the coarse mesh, in our DFT code (108 atoms): 33 s on one H100.", "single points in PBEsol, RPBE, optB86b-vdW, in our DFT code (108 atoms): 11 s on one H100."]}